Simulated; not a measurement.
{"formula": "HfPtZn2", "space_group": "Cmcm", "property": "Bader charges", "method": {"name": "r²SCAN, with Bader's analysis of the density", "program": "our DFT code", "known_error": "In our tests on over 100 crystals, our DFT code's and VASP's mean charges of an element differed by 0.01 e in the median, and by about 0.3 e at most, in perchlorates, where our DFT code's match a calculation with all the electrons."}, "notes": ["A Bader charge is not an oxidation state: in a salt it's usually smaller, and in an alloy it also counts how the atoms share the space.", "Our own script averages the atoms' charges, and gives any maximum of the density on a bond between two like atoms of a non-metal or metalloid to those atoms.", "Electrons between the atoms, as in an electride, count as an atom's unless the density has a maximum there.", "The values leave out spin–orbit coupling."], "caution": "The crystal's structure or ground state is in some doubt; see the notes after the results.", "values": {"mean_charges_e": {"Hf": 1.72, "Pt": -1.67, "Zn": -0.02}, "mean_basin_volumes_Å3": {"Hf": 14.7, "Pt": 22.9, "Zn": 13.9}}, "structure": {"cell": {"a": 4.234, "b": 9.309, "c": 6.632}, "sites": [["Hf", "4c", 0, 0.0826, 0.25], ["Pt", "4c", 0, 0.7876, 0.25], ["Zn", "8f", 0, 0.3751, 0.0568]], "relaxed_in": "r²SCAN", "starting_structure": "a guess, made by putting other elements into a known structure and scaling its cell"}, "ground_state": {"method": "r²SCAN", "program": "our DFT code", "energy_above_hull_meV_per_atom": 106, "magnetic_order": "none"}, "notes_on_the_results": {"notes": ["The remaining notes are on the crystal's structure and ground state.", "Another structure of this formula, one from OQMD in space group Cmcm too but with its atoms arranged differently, lies 87 meV per atom below the crystal."]}, "run_times": {"this_property": ["Our DFT code, r²SCAN single point with Bader charges (8 atoms, 800 k-points): 50 s on 4 vCPUs (Intel Xeon)."]}}